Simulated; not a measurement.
{"formula": "LiCuMgF6", "space_group": "P4_2nm", "property": "refractive index and optical absorption", "method": {"name": "r²SCAN by independent particles, moved to HSE06's gap, without excitons, local fields, phonons or spin–orbit coupling", "program": "dft", "known_error": "We have no test on magnets, and in our tests on 54 other crystals with direct gaps over 1.2 eV, it missed the refractive index measured below the gap by 3% on average."}, "notes": ["In a magnet one shift for all transitions is crude, and those within an ion's own shell, which colour many such crystals, are missing.", "The onsets share the error of HSE06's gap. In our tests on 44 magnetic insulators of 3d metals, HSE06 missed the measured gap, mostly an edge of absorption, by 0.7 eV on average, and was usually too wide.", "The remaining notes are on the crystal's structure and ground state.", "r²SCAN can choose the wrong magnetic order, or give one to a crystal that really has none."], "caution": "Some of these results are doubtful; see the notes after them.", "values": {"refractive_index_at_long_wavelengths": 1.59, "electronic_permittivity": 2.52, "refractive_index_at_589_nm": 1.63, "refractive_index_at_589_nm_by_polarisation": {"across c": 1.61, "along c": 1.66}, "birefringence_at_long_wavelengths": 0.045, "birefringence_at_589_nm": 0.049, "abbe_number": 19, "onset_of_direct_absorption_at_1_per_μm_eV": 4.12, "onset_above_band_gap_eV": 0.02, "onset_of_direct_absorption_at_10_per_μm_eV": 4.16, "direct_absorption_at_589_nm_per_μm": 0, "efficiency_of_an_ideal_solar_cell_0.5_μm_thick_by_direct_absorption_percent": 0.0}, "structure": {"cell": {"a": 4.578, "c": 8.925}, "sites": [["Li", "2a", 0, 0, 0], ["Cu", "2a", 0, 0, 0.3324], ["Mg", "2a", 0, 0, 0.6686], ["F", "4c", 0.1915, 0.1915, 0.4931], ["F", "4c", 0.1945, 0.1945, 0.1741], ["F", "4c", 0.2079, 0.2079, 0.8314]], "relaxed_in": "r²SCAN", "starting_structure": "a calculated one from the Alexandria database"}, "ground_state": {"method": "r²SCAN", "program": "dft", "energy_above_hull_meV_per_atom": 0, "magnetic_order": "antiferromagnetic"}, "notes_on_the_results": {"notes": ["Every transition is moved up by 1.85 eV, which makes the least direct gap 4.12 eV, as in HSE06. That is also its band gap, to within 0.02 eV.", "The transition across r²SCAN's least direct gap is forbidden or nearly so: its Kane energy 2|p|²/m is under 0.01 eV. The first transition at that point whose mean Kane energy is 1 eV or more lies 2.50 eV higher. But absorption is strong just above that gap, so the transition across the least direct gap doesn't describe the edge.", "Up to 11 eV, the mean ε₂, smoothed by 0.1 eV, has peaks of 1.5 at 4.2 eV, 2.3 at 5.4 eV and 3.7 at 6.6 eV.", "The order of its spins splits polarisations that the given structure makes alike, so the spread of the onsets is unsure, and the birefringence may owe something to that order.", "The remaining notes are on the crystal's structure and ground state.", "Without a U, the gap in r²SCAN of a compound with moments on an open d shell can be several times too narrow."]}, "run_times": {"this_property": ["HSE06 single point with band energies (36 atoms, 45 k-points, bands at 10 k-points, spin-polarised): 1.9 min on 32 vCPUs (Intel Xeon).", "r²SCAN single point with independent-particle optics (36 atoms, 96 k-points, 238 bands, k·p interpolation between the k-points, spin-polarised): 3.9 min on 16 vCPUs (Intel Xeon).", "r²SCAN single point with independent-particle optics (36 atoms, 96 k-points, 1 k-point for the optics, 48 empty bands, spin-polarised): 1.8 min on 16 vCPUs (Intel Xeon).", "Together these used 2.6 vCPU-hours."]}}